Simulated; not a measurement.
{"material": "amorphous SiO₂/largely crystalline HfO₂ with an oxide layer of 75% La and 25% Tc", "family": "dipole layers between amorphous silica and largely crystalline hafnia", "design": {"dopant": "La", "codopant": "Tc", "share": 25}, "added_cations_1e14_per_cm2": {"La": 5.44, "Tc": 1.81}, "method": "Learned potentials made this structure. NEP89 quenched the two films, and PET-MAD relaxed them, and then, with every mass set to 25 u, melted the middle of the stack at 5000 K, held it at 3200 K for 4.5 ps, cooled it to 1400 K in 9 ps and then to 100 K, and relaxed it. r²SCAN at 500 eV (PAW, Γ point, dipole correction) then relaxed it for up to 12 steps, towards 0.12 eV/Å. Atoms tagged 0 stayed where the potentials put them, and those tagged 2 moved as one body. The undoped stacks' and crystalline oxides' values were calculated beforehand in the DFT code, with the same PAW files. A threshold shift is the vacuum step of a blank, which is the same stack with a layer of HfO₂, less this stack's. In trials with Tc alone, no chain of bonds joined the silica to the hafnia in 8 of 11 cells. The shift of such a cell is that of two separate faces with the oxide between them, and not of a bonded gate stack.", "check_against_measurements": "This method missed its check: for six elements, differences between mean shifts were 0.32 V off, where 0.25 was allowed and predicting no change gives 0.44. That supports a large change's direction, and not its size. The other quantities are unchecked. No measured shift was compared for Tc.", "limits": "There is no silicon channel, gate metal or fixed charge, and the layer was put at the interface by hand. The potentials have no explicit long-range electrostatics. PET-MAD's energies favour large dipoles more than r²SCAN's do, so it probably exaggerates differences between layers. The slab's free faces can set its gap. The melt's height is fixed by an assumed volume for each oxide, which the added thickness mostly repeats.", "note": "This is one small glass. Its step scatters from glass to glass by 0.6 to 1.2 V, depending on the layer, so only the mean of many is a prediction. A state's shares are as the DFT code divides it among the atoms, and another division would give other shares.", "zero_of_the_shifts": "The blank only adds HfO₂ to HfO₂, which should shift nothing, yet its vacuum step lies 0.26 ± 0.05 V from that of the stack with no layer, for an unknown cause. So the zero of these shifts is unsure by about that much, and those from the blank were mostly more negative than the measured ones.", "threshold_shift_of_all_cells_V": {"mean": -0.511, "standard_error": 0.071, "cells": 113, "mean_from_the_stack_with_no_layer": -0.247}, "r2SCAN": {"vacuum_step_hafnia_less_silica_eV": -3.175, "slab_gap_eV": 0.248, "highest_filled_state_shares": {"O": 0.95, "Si": 0.03, "Hf": 0.0, "La": 0.02, "Tc": 0.01}, "lowest_empty_state_shares": {"O": 0.5, "Si": 0.0, "Hf": 0.01, "La": 0.01, "Tc": 0.48}, "threshold_shift_V": 1.879, "largest_force_left_eV_per_angstrom": 0.213, "dopants": {"La": {"effective_coordination_number": 5.46, "oxygen_bond_angstrom": 2.415, "share_of_its_oxygens_on_Si": 0.53, "share_of_its_oxygens_on_Hf": 0.34}, "Tc": {"effective_coordination_number": 4.21, "oxygen_bond_angstrom": 1.767, "share_of_its_oxygens_on_Si": 0.3, "share_of_its_oxygens_on_Hf": 0.2}}, "Si_O_Si_bridges": 39, "oxygens_on_one_Si": 18, "O_O_bonds": 0}, "structure_from_the_learned_potentials": {"cell_angstrom": [10.5, 10.5, 30.0], "elements": "O O Si O O O O Si O O O Si O O O Si O Si Si O O O O O O O Si O Si Si O O O Si O O Si O Si O Si O O O O Si O O Si O Si O O O O Si O O Si O O Si Si O O Si Si O Si Si O O O O Hf O O O O O O O O O Hf Hf O Hf Hf O O Hf O Hf O O O Hf O Hf Hf O O O O O O Hf Hf O O O Hf Hf O O Hf O Hf O O Hf O O O Hf O O O O Hf Hf O Hf O O O Hf O O O O Hf Hf La O Tc La O O O La O La O O Tc O O La La O O O O O O O", "tags": "100010011000011001001011001001101010111110011001111100111000010011110011221211122212221211122112112121212221221112121211222212211112221121112121111111111111111111111111", "positions_angstrom": [[6.308, 9.076, 9.753], [10.329, 9.98, 5.3], [3.38, 1.358, 6.003], [6.757, 5.049, 8.196], [1.011, 9.702, 9.693], [6.169, 8.656, 5.499], [4.841, 9.188, 7.682], [3.782, 7.205, 14.172], [7.782, 1.186, 11.506], [3.032, 5.545, 5.074], [8.821, 7.913, 5.375], [7.364, 7.682, 6.043], [7.902, 3.769, 6.228], [7.993, 7.277, 10.15], [2.896, 1.564, 9.942], [0.332, 0.782, 6.118], [10.494, 8.426, 7.408], [4.164, 2.06, 8.993], [10.331, 9.633, 8.497], [9.469, 2.91, 8.224], [8.994, 4.918, 10.117], [4.723, 3.605, 8.824], [5.384, 5.613, 10.389], [5.408, 0.969, 9.053], [10.488, 4.592, 6.519], [1.016, 7.548, 5.109], [9.999, 3.775, 9.566], [3.54, 8.05, 5.737], [9.413, 3.357, 6.663], [4.184, 3.468, 16.121], [6.256, 3.016, 12.856], [0.295, 0.471, 7.721], [10.338, 2.811, 10.829], [10.304, 8.426, 5.778], [0.496, 9.358, 14.934], [1.853, 0.997, 5.682], [2.396, 0.037, 10.354], [5.174, 1.249, 11.566], [8.417, 0.415, 12.811], [3.817, 2.279, 17.165], [10.129, 2.815, 12.478], [9.912, 2.078, 5.796], [6.963, 6.157, 5.739], [6.757, 3.259, 10.273], [0.835, 4.566, 8.984], [3.625, 4.202, 5.84], [1.872, 6.428, 7.24], [5.109, 6.283, 13.86], [7.686, 8.431, 9.121], [3.695, 9.579, 9.95], [5.954, 4.436, 9.487], [2.051, 10.419, 11.887], [3.558, 1.579, 7.61], [3.666, 2.724, 5.151], [4.366, 8.485, 15.078], [5.045, 9.897, 9.114], [8.942, 9.426, 12.571], [4.324, 0.111, 5.536], [2.386, 6.914, 5.756], [5.187, 4.408, 6.208], [7.48, 7.823, 7.642], [8.804, 6.2, 11.13], [4.714, 9.126, 6.08], [2.556, 3.998, 7.064], [10.216, 6.815, 11.537], [6.504, 2.194, 11.475], [1.771, 2.494, 14.439], [0.703, 2.161, 15.66], [6.7, 4.818, 6.585], [1.29, 4.928, 7.476], [9.784, 1.314, 13.081], [8.851, 9.565, 9.106], [6.505, 5.709, 24.861], [1.255, 8.463, 23.101], [2.751, 1.233, 18.359], [1.246, 5.736, 22.909], [3.298, 1.765, 20.226], [1.161, 3.059, 13.094], [8.666, 7.379, 19.885], [4.759, 8.465, 23.089], [4.757, 0.49, 22.904], [6.505, 0.459, 24.857], [3.4, 6.917, 20.64], [3.002, 5.711, 24.855], [10.007, 9.583, 23.398], [8.253, 1.746, 24.494], [2.986, 4.448, 21.276], [8.254, 6.995, 24.491], [2.754, 8.602, 19.698], [2.32, 0.924, 14.434], [10.219, 7.98, 17.638], [4.755, 1.748, 24.488], [4.753, 3.214, 23.098], [10.139, 8.998, 19.333], [6.36, 1.651, 20.676], [10.004, 8.148, 24.926], [4.208, 10.1, 18.928], [6.902, 8.388, 19.527], [6.502, 8.151, 24.913], [4.746, 5.468, 20.897], [4.754, 7.0, 24.482], [6.536, 4.46, 21.284], [6.502, 2.9, 24.922], [9.299, 2.085, 20.031], [1.25, 3.211, 23.098], [10.002, 5.706, 24.861], [8.261, 8.46, 23.101], [2.27, 6.012, 16.971], [10.0, 4.33, 23.391], [10.001, 2.898, 24.919], [5.6, 0.329, 16.069], [10.084, 4.809, 21.184], [8.208, 5.472, 20.555], [3.001, 4.331, 23.391], [6.126, 8.402, 17.75], [3.008, 8.15, 24.912], [4.533, 9.13, 16.881], [10.008, 0.458, 24.87], [9.364, 6.219, 17.285], [7.22, 0.531, 13.985], [3.002, 2.9, 24.918], [3.008, 9.583, 23.387], [8.26, 0.484, 22.913], [4.756, 5.735, 22.906], [0.956, 7.726, 20.266], [1.253, 1.747, 24.49], [3.009, 0.459, 24.855], [8.277, 9.902, 19.19], [0.011, 0.395, 17.168], [3.218, 9.67, 21.328], [8.104, 0.722, 20.735], [6.505, 4.332, 23.392], [8.251, 3.207, 23.098], [1.252, 6.997, 24.49], [1.716, 5.414, 18.87], [6.206, 6.582, 20.056], [8.252, 5.734, 22.909], [1.438, 5.782, 20.7], [8.35, 2.242, 15.57], [3.159, 7.78, 17.801], [1.25, 0.488, 22.909], [0.388, 5.167, 16.653], [6.511, 9.583, 23.387], [4.754, 0.547, 20.789], [5.611, 7.268, 11.747], [5.606, 3.171, 15.47], [7.352, 0.909, 16.129], [4.848, 1.312, 13.748], [7.651, 6.108, 12.276], [8.114, 6.011, 15.922], [3.097, 3.329, 14.842], [0.899, 1.686, 20.888], [3.845, 4.85, 16.878], [0.672, 8.641, 12.372], [8.273, 10.025, 16.246], [9.901, 10.05, 21.24], [1.066, 0.186, 15.779], [9.127, 3.898, 13.032], [1.195, 2.385, 18.662], [9.708, 2.854, 17.675], [7.237, 4.704, 14.158], [8.66, 4.879, 18.712], [7.37, 1.516, 17.758], [2.562, 10.272, 16.757], [2.561, 6.635, 15.095], [1.397, 10.129, 19.249], [3.281, 7.748, 12.736], [6.388, 9.559, 21.124]]}, "structure_after_r2SCAN": {"cell_angstrom": [10.5, 10.5, 30.0], "elements": "O O Si O O O O Si O O O Si O O O Si O Si Si O O O O O O O Si O Si Si O O O Si O O Si O Si O Si O O O O Si O O Si O Si O O O O Si O O Si O O Si Si O O Si Si O Si Si O O O O Hf O O O O O O O O O Hf Hf O Hf Hf O O Hf O Hf O O O Hf O Hf Hf O O O O O O Hf Hf O O O Hf Hf O O Hf O Hf O O Hf O O O Hf O O O O Hf Hf O Hf O O O Hf O O O O Hf Hf La O Tc La O O O La O La O O Tc O O La La O O O O O O O", "tags": "100010011000011001001011001001101010111110011001111100111000010011110011221211122212221211122112112121212221221112121211222212211112221121112121111111111111111111111111", "positions_angstrom": [[6.301, 9.055, 9.75], [10.329, 9.98, 5.3], [3.38, 1.358, 6.003], [6.757, 5.049, 8.196], [1.029, 9.701, 9.673], [6.169, 8.656, 5.499], [4.841, 9.188, 7.682], [4.159, 7.181, 14.221], [8.098, 1.103, 11.51], [3.032, 5.545, 5.074], [8.821, 7.913, 5.375], [7.364, 7.682, 6.043], [7.902, 3.769, 6.228], [8.032, 7.3, 10.117], [2.907, 1.573, 9.973], [0.332, 0.782, 6.118], [10.494, 8.426, 7.408], [4.155, 2.061, 8.992], [10.331, 9.633, 8.497], [9.469, 2.91, 8.224], [8.986, 4.9, 10.09], [4.723, 3.605, 8.824], [5.524, 5.449, 10.492], [5.378, 0.956, 9.135], [10.488, 4.592, 6.519], [1.016, 7.548, 5.109], [10.034, 3.787, 9.544], [3.54, 8.05, 5.737], [9.413, 3.357, 6.663], [4.654, 3.74, 16.082], [6.914, 3.06, 12.861], [0.295, 0.471, 7.721], [10.49, 2.915, 10.842], [10.304, 8.426, 5.778], [1.397, 9.416, 14.776], [1.853, 0.997, 5.682], [2.378, 0.043, 10.346], [5.505, 1.31, 11.804], [8.888, 0.506, 12.821], [4.42, 2.444, 17.065], [10.5, 3.02, 12.486], [9.912, 2.078, 5.796], [6.963, 6.157, 5.739], [6.875, 3.126, 10.178], [0.85, 4.594, 8.985], [3.625, 4.202, 5.84], [1.872, 6.428, 7.24], [5.406, 6.2, 13.86], [7.694, 8.458, 9.094], [3.679, 9.574, 9.96], [6.028, 4.339, 9.475], [2.037, 10.4, 11.882], [3.558, 1.579, 7.61], [3.666, 2.724, 5.151], [4.901, 8.381, 15.13], [5.025, 9.881, 9.118], [9.482, 9.54, 12.682], [4.324, 0.111, 5.536], [2.386, 6.914, 5.756], [5.187, 4.408, 6.208], [7.48, 7.823, 7.642], [8.934, 6.242, 11.025], [4.714, 9.126, 6.08], [2.556, 3.998, 7.064], [10.384, 6.821, 11.301], [6.852, 2.172, 11.488], [2.307, 2.647, 14.31], [1.365, 2.171, 15.591], [6.7, 4.818, 6.585], [1.29, 4.928, 7.476], [10.103, 1.56, 13.108], [8.837, 9.604, 9.084], [7.351, 5.607, 24.866], [2.101, 8.361, 23.106], [3.637, 1.234, 18.295], [2.092, 5.633, 22.914], [4.178, 1.727, 20.178], [1.59, 3.185, 13.016], [9.519, 7.146, 19.566], [5.604, 8.363, 23.094], [5.603, 0.388, 22.909], [7.351, 0.357, 24.862], [4.274, 6.81, 20.544], [3.848, 5.608, 24.86], [10.853, 9.481, 23.403], [9.099, 1.644, 24.498], [3.836, 4.369, 21.29], [9.1, 6.893, 24.496], [3.59, 8.539, 19.714], [2.904, 1.074, 14.224], [11.363, 7.658, 17.642], [5.601, 1.646, 24.492], [5.599, 3.111, 23.103], [11.032, 8.82, 19.277], [7.231, 1.525, 20.707], [10.85, 8.046, 24.93], [5.009, 10.051, 18.905], [7.747, 8.266, 19.502], [7.348, 8.048, 24.918], [5.594, 5.366, 20.908], [5.6, 6.898, 24.487], [7.35, 4.3, 21.286], [7.348, 2.798, 24.927], [10.139, 1.94, 20.077], [2.096, 3.108, 23.103], [10.848, 5.604, 24.866], [9.106, 8.358, 23.105], [2.598, 6.183, 17.035], [10.846, 4.228, 23.396], [10.847, 2.796, 24.923], [6.297, 0.221, 16.179], [10.903, 4.732, 21.203], [9.003, 5.312, 20.565], [3.847, 4.229, 23.396], [6.823, 8.19, 17.829], [3.854, 8.047, 24.917], [5.289, 9.001, 16.89], [10.854, 0.355, 24.875], [9.917, 6.146, 17.45], [7.78, 0.551, 14.106], [3.848, 2.797, 24.923], [3.854, 9.48, 23.392], [9.106, 0.382, 22.918], [5.602, 5.633, 22.91], [1.81, 7.646, 20.334], [2.099, 1.644, 24.495], [3.855, 0.356, 24.86], [9.175, 9.71, 19.168], [0.774, 0.285, 16.952], [4.042, 9.631, 21.336], [8.957, 0.552, 20.719], [7.35, 4.229, 23.397], [9.097, 3.104, 23.103], [2.097, 6.895, 24.494], [2.344, 5.276, 18.901], [7.15, 6.545, 20.324], [9.098, 5.632, 22.914], [2.268, 5.684, 20.712], [9.104, 2.045, 15.682], [3.816, 7.823, 17.81], [2.096, 0.386, 22.914], [0.857, 5.01, 16.759], [7.357, 9.48, 23.392], [5.602, 0.475, 20.773], [5.772, 7.22, 11.676], [6.097, 3.499, 15.454], [8.119, 0.668, 16.152], [5.514, 1.534, 13.986], [7.883, 6.209, 12.27], [8.686, 6.096, 16.077], [3.587, 3.499, 14.795], [1.757, 1.504, 20.842], [4.251, 5.054, 16.886], [1.012, 8.439, 12.342], [9.021, 9.756, 16.172], [10.743, 9.882, 21.227], [1.91, 0.245, 15.653], [9.665, 4.195, 13.125], [1.974, 2.176, 18.609], [10.442, 2.752, 17.661], [7.711, 4.905, 14.173], [9.27, 4.629, 18.749], [8.142, 1.191, 17.822], [3.389, 10.364, 16.6], [2.902, 6.692, 15.146], [2.198, 10.026, 19.171], [3.625, 7.775, 12.816], [7.239, 9.451, 21.1]]}, "run_times": ["melt and quench of 2 cells with the learned potential PET-MAD, 64 runs (168 atoms): 2,134 to 11,784 s each on 4 vCPUs (AMD EPYC, Intel Xeon).", "r²SCAN relaxation, 128 runs (168 atoms): 155 to 1,141 s each on 16 vCPUs (AMD EPYC, Intel Xeon).", "HSE06 single point, 4 runs (168 atoms): 984 to 2,833 s each on 16 vCPUs (AMD EPYC, Intel Xeon)."]}